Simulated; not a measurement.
{"step": "SiH2Cl2* → SiHCl2* + H*", "covered_by": "Cl*, 10 in the cell, or 8.7 a nm²", "face": "NiSi₂(111)", "about": "Part of a network of reactions for the thermal atomic layer deposition of NiSi2 on itself. The slab was cut from the crystal at rev-vdW-DF2's lattice (a = 5.437 Å), and is 10.9 Å thick, with its lowest 50% of atoms held and Si outermost. In rev-vdW-DF2 it had the lowest surface energy of 18 endings of 9 low-index faces that aren't polar, each in its smallest cell, at chemical potentials midway between those of the film's equilibria with its two neighbouring solids. In rev-vdW-DF2's tests of this slab with Cl, CO and an adatom, a finer k-mesh than the energies' moved an energy of adsorption by up to 0.02 eV (2.5%), a wider cell (where the site was the same) by 0.009 eV (1.1%), and more held layers by 0.01 eV (1.2%), where the percentages are of those energies' mean size.", "method": "Plane-wave PAW DFT in our DFT code. rev-vdW-DF2 made the structures and vibrations, from starts that learned potentials proposed, and r²SCAN+rVV10, optB88-vdW and RPBE are single points on those structures. optB88-vdW is close kin to rev-vdW-DF2, so their agreement shows little. RPBE has no dispersion, so it binds large fragments too weakly, to the slab and to each other. A star marks what is adsorbed. Energies are electronic, with no zero-point energy unless they say so. PET-MAD ran with D3 dispersion. The slab is Ni36Si72, with its lowest 54 atoms held, in a cell of 1.15 nm² by 30 Å, with a dipole correction. Its k-mesh is 2×2 shifted for structures and 3×3 shifted for energies, which are extrapolated from a Gaussian smearing of 0.2 eV. Each energy had a search for lower electronic states. rev-vdW-DF2's also tested for a magnet, and the other methods have spin only where it found one. In a bond or a structure the slab's atoms are marked (s) and the layer's (l), and z is from the slab's highest atom under the layer alone. Atoms count as bonded within 1.22 times the sum of their covalent radii plus 0.1 Å, and hollows of different stacking aren't told apart. Wavenumbers are with the slab held still, so by the reduced mass the stretch of a bond to one of its atoms is too low, by up to about half where that atom is much the lighter. The layer is held still too, so the stretch of a heavy atom's bond to one of its light atoms can be several times too low. The layer's copies are spectators, and whatever the equation names is added to them. Every structure has that same count, which stay whole on the slab but are arranged anew, and its energy is taken against the layer alone, as its own search arranged it, which needn't be the lowest way. What is added can squeeze the spectators into the rest of a small cell, which can cost more than on a wide face at this coverage. Only a metal atom that is added, bare or in a complex, may bond to spectators, and not if one of its ligands is their like. Any other bond to one counts as another species, and so as another step. Whether such a layer would form, or last at a process's temperature, isn't tested here. Each reactant and product is at its lowest found, in a cell of its own with the whole layer. But SiH2Cl2* was sought by landing the free molecule, so a lower form may lie behind a barrier. A path may pass through such a form, and the values still count from the given one.", "the_layer_alone_in_rev-vdW-DF2": {"copies_by_their_bonds": {"Cl to 1 Si": 9, "Cl to 1 Ni and 1 Si": 1}, "it_rebuilds_the_face": "It moves atoms of the slab by up to about 1.0 Å."}, "search": "The learned potential PET-MAD began 18 scans and 40 guesses with the bonds half made, tried tops in 112 further arrangements of the spectators, and refined the lowest. DFT tried 2 of its lowest paths, and a lower one may exist. Moves between sites, of the spectators too, are taken to be faster than the step.", "known_errors": ["Against 15 barriers of small molecules on Ru, Rh, Ir and NiAl, derived from measurements (three are those of functionals that match molecular beams, one of them RPBE), the mean absolute error was 0.41 eV (46% of the mean size) in rev-vdW-DF2, 0.50 (55%) in r²SCAN+rVV10, 0.35 (39%) in optB88-vdW and 0.16 (18%) in RPBE. On average rev-vdW-DF2 put the 7 from the gas 0.56 eV (77%) too low, the 5 splittings on the surface 0.29 eV (31%) too low and the 3 recombinations 0.28 eV (22%) too high. In rev-vdW-DF2, 29 differences between them of over 0.2 eV (0.87 on average) were 58% off, and 86% had the right sign. So rev-vdW-DF2 missed our pass mark (0.2 eV and 25%, with differences under 50% off and 85% right in sign). RPBE met it. Trends between faces are barely tested. No measured case had a halogen, a precursor or a large ligand, or was on Mo or a silicide.", "That check is of clean faces. Among spectators only two values were checked, water's binding among O on Ru and CO's barrier to burning among O on Rh (with 0.44 of a layer, against the measured 0.5), and the mean absolute error was 0.18 eV (20% of the mean size) in rev-vdW-DF2, 0.33 (37%) in r²SCAN+rVV10, 0.18 (21%) in optB88-vdW and 0.27 (30%) in RPBE. These are too few for a pass.", "A lower arrangement may exist. A fragment that is no step's reactant has seldom had such a start.", "Of 161 random states and tops on covered faces, a search twice as long from another seed found one lower by over 0.1 eV for 29 (18%), by 1.12 eV at most, and only a higher one for 25. It found one for 1 of the 2 that had none.", "In 14 random cases with no spin in the narrower cells, VASP's r²SCAN+rVV10 gave the saddles' heights over their two ends within 0.008 eV of this program's on average (1.0% of their mean size), and 0.04 eV at worst."], "outcome": "The top is a saddle that was converged on DFT's forces, with a negative curvature along its mode. DFT relaxations from its two sides gave the structures before and after it. Those could stop at 0.05 eV/Å, so either may be a shelf and no true minimum.", "top_above_the_reactants_eV": {"covered": {"rev-vdW-DF2": 1.93, "r²SCAN+rVV10": 2.0, "optB88-vdW": 2.01, "RPBE": 2.85, "range": "0.92 eV, 42% of their mean size (0.08 eV without RPBE)"}, "clean": {"rev-vdW-DF2": 0.5, "r²SCAN+rVV10": 0.56, "optB88-vdW": 0.54, "RPBE": 0.59}}, "top_above_the_free_molecule_eV": {"covered": {"rev-vdW-DF2": 1.68, "r²SCAN+rVV10": 1.75, "optB88-vdW": 1.65, "RPBE": 3.01, "range": "1.36 eV, 67% of their mean size (0.10 eV without RPBE)", "signs": "agree"}, "clean": {"rev-vdW-DF2": 0.14, "r²SCAN+rVV10": 0.19, "optB88-vdW": 0.1, "RPBE": 0.78}}, "top_above_the_products_eV": {"covered": {"rev-vdW-DF2": 0.98, "r²SCAN+rVV10": 1.06, "optB88-vdW": 1.06, "RPBE": 0.98, "range": "0.08 eV, 8% of their mean size (0.08 eV without RPBE)"}, "clean": {"rev-vdW-DF2": 1.26, "r²SCAN+rVV10": 1.51, "optB88-vdW": 1.29, "RPBE": 1.22}}, "reaction_energy_eV": {"covered": {"rev-vdW-DF2": 0.94, "r²SCAN+rVV10": 0.95, "optB88-vdW": 0.95, "RPBE": 1.87, "range": "0.93 eV, 79% of their mean size (0.01 eV without RPBE)", "signs": "agree"}, "clean": {"rev-vdW-DF2": -0.76, "r²SCAN+rVV10": -0.96, "optB88-vdW": -0.75, "RPBE": -0.63}}, "rise_of_the_top_from_the_clean_face_eV": {"rev-vdW-DF2": 1.53, "r²SCAN+rVV10": 1.56, "optB88-vdW": 1.55, "RPBE": 2.23, "range": "0.70 eV, 41% of their mean size (0.03 eV without RPBE)", "signs": "agree"}, "rates": {"about": "By transition-state theory, at kT/h over the highest in free energy of the top and the two sides, with no tunnelling, diffusion or count of equivalent paths. Where two fragments meet, a constant is per site, and is to be multiplied by both coverages. The adsorbate's atoms vibrate harmonically on a rigid slab, with imaginary modes and those under 50 cm⁻¹ raised to that, which understates the entropy of what is loosely bound. They leave out the layer's own vibrations and the entropy of its arrangements.", "°C": [200, 300, 400], "forward": {"rev-vdW-DF2_zero_point_change_to_the_top_eV": -0.07, "rev-vdW-DF2_prefactor_over_the_top_at_300_°C_per_s": "5.9e+11", "log10_rate_constant_per_s": {"rev-vdW-DF2": [-8.1, -4.6, -2.1], "r²SCAN+rVV10": [-8.9, -5.3, -2.7], "optB88-vdW": [-9.0, -5.3, -2.8], "RPBE": [-17.9, -12.7, -9.1], "range": [9.8, 8.1, 7.0], "range_without_RPBE": [0.9, 0.7, 0.7]}}, "backward": {"rev-vdW-DF2_zero_point_change_to_the_top_eV": -0.06, "rev-vdW-DF2_prefactor_over_the_top_at_300_°C_per_s": "2.4e+13", "log10_rate_constant_per_s": {"rev-vdW-DF2": [3.5, 5.3, 6.5], "r²SCAN+rVV10": [2.7, 4.6, 6.0], "optB88-vdW": [2.7, 4.6, 6.0], "RPBE": [3.5, 5.3, 6.6], "range": [0.8, 0.7, 0.6], "range_without_RPBE": [0.8, 0.7, 0.5]}}, "from_the_gas": {"about": "Of an ideal gas that is trapped at every collision, and then either leaves or takes this step, on 15 sites a nm². It assumes a free way to where the path begins, which may be a ready hole in the layer, so the real chance may be orders of magnitude lower.", "collisions_per_site_and_s_at_10_Pa": [8000.0, 7300.0, 6700.0], "log10_chance_per_collision_if_the_way_in_is_free": {"rev-vdW-DF2": [-21.7, -18.4, -16.1], "r²SCAN+rVV10": [-22.5, -19.1, -16.7], "optB88-vdW": [-21.3, -18.1, -15.9], "RPBE": [-35.8, -30.1, -26.1], "range": [14.5, 12.0, 10.2], "range_without_RPBE": [1.2, 1.0, 0.8]}}}, "in_rev-vdW-DF2": {"apart": {"SiH2Cl2*": "it lies clear of the slab", "SiHCl2*": "Si to 1 Si", "H*": "H to 1 Ni and 1 Si"}, "along_the_path": {"before": {"eV_against_the_top_on_the_structures_mesh": -1.88, "parting_Si2–H3_Å": 1.48, "bonded": "it lies clear of the slab"}, "top": {"eV_against_the_top_on_the_structures_mesh": 0.0, "parting_Si2–H3_Å": 2.12, "bonded": "Si to 1 Si; H to 1 Si"}, "after": {"eV_against_the_top_on_the_structures_mesh": -1.14, "parting_Si2–H3_Å": 3.13, "bonded": "Si to 1 Si; H to 1 Ni and 1 Si"}}, "at_the_top": {"bonds_to_the_slab_Å": {"Si2–Si(s)": [2.79], "H3–Si(s)": [1.56]}, "own_bonds_Å": {"Cl1–Si2": 2.05, "Si2–H4": 1.48, "Si2–Cl5": 2.05}, "bader_charge_e": -0.33, "bader_charges_e": {"Cl1": -0.7, "Si2": 2.19, "H3": -0.52, "H4": -0.58, "Cl5": -0.71}, "work_function_eV": {"the_layer_alone": 5.73, "with_it": 5.47}, "wavenumbers_cm-1": "833i 46 68 78 88 98 200 210 493 543 673 721 730 1769 2203", "to_the_nearest_spectators_Å": ["Si2–Cl(l) 3.19", "Cl5–Cl(l) 3.26", "Cl1–Cl(l) 3.35"], "structure_Å": "Cl1 0.00 0.00 3.51; Si2 -1.78 0.59 2.68; H3 -2.40 1.40 0.81; H4 -2.84 -0.42 2.95; Cl5 -2.27 2.32 3.67; Si(s) -1.22 0.83 -0.04; Cl(l) 0.32 2.07 0.79; Cl(l) -2.62 4.64 1.41; Cl(l) 1.58 -2.09 1.42"}}, "notes": ["The two faces' tops are bound in unlike ways, so their difference includes a change of path.", "In RPBE the reactant lies above the free molecule at this structure, so barriers and rates from that state mean little there."], "doubts": ["Some of these results are doubtful; see the notes after them."], "notes_on_the_results": {"doubts": ["SiH2Cl2*, with the layer, moves an atom of the slab by about 1.09 Å, so it doesn't simply lie on the face as that was cut.", "SiHCl2*, with the layer, moves an atom of the slab by about 1.28 Å, so it doesn't simply lie on the face as that was cut.", "In rev-vdW-DF2 1 of 2 starts of SiHCl2* didn't stay as they were. The lowest of those moved an atom of the surface by 1.9 Å, 0.22 eV below the given state, which may be short-lived.", "H*, with the layer, moves an atom of the slab by about 1.37 Å, so it doesn't simply lie on the face as that was cut.", "The top, with the layer, moves an atom of the slab by about 1.11 Å, so it doesn't simply lie on the face as that was cut."]}, "run_times": ["a search for a fragment's layers with the learned potential PET-MAD (126 atoms): 3,204 s on 16 vCPUs (AMD EPYC).", "anneals by molecular dynamics, and relaxations with a learned potential, and not DFT (118 atoms): 46 s on one shared H100.", "relaxations with a learned potential, and not DFT (118 atoms): 1 s on one shared H100.", "rev-vdW-DF2 relaxation of a slab in our DFT code, 3 runs (118 atoms): 81 to 580 s each on 16 vCPUs (AMD EPYC).", "rev-vdW-DF2 single point on a slab in our DFT code, with a search for lower electronic states, 4 runs (118 to 123 atoms): 28 to 507 s each on 16 vCPUs (AMD EPYC).", "a search for a fragment's poses with the learned potential PET-MAD (113 atoms): 754 s on 16 vCPUs (AMD EPYC).", "a search for a step's saddles with the learned potential PET-MAD, 2 runs (113 to 123 atoms): 2,100 to 2,299 s each on 16 vCPUs (AMD EPYC, Intel Xeon).", "a search for a fragment's poses among spectators with the learned potential PET-MAD (123 atoms): 977 s on 16 vCPUs (Intel Xeon).", "rev-vdW-DF2 search for a saddle and its ends in our DFT code, with the learned potential PET-MAD choosing the steps (123 atoms): 837 s on 16 vCPUs (AMD EPYC).", "r²SCAN+rVV10 single point on a slab in our DFT code, with a search for lower electronic states, 2 runs (118 to 123 atoms): 213 to 263 s each on 16 vCPUs (AMD EPYC).", "optB88-vdW single point on a slab in our DFT code, with a search for lower electronic states, 2 runs (118 to 123 atoms): 64 to 100 s each on 16 vCPUs (AMD EPYC, Intel Xeon).", "RPBE single point on a slab in our DFT code, with a search for lower electronic states, 2 runs (118 to 123 atoms): 61 to 67 s each on 16 vCPUs (AMD EPYC, Intel Xeon).", "rev-vdW-DF2 force constants of an adsorbate by finite differences in our DFT code (123 atoms): 524 s on 16 vCPUs (AMD EPYC)."]}